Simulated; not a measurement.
{"series": "Core levels of the products of the adsorption of SiH3(NEt2) on Ru(0001)", "what_changes": "how the surface is ended", "about": "These values are gathered from the members' own records, and the series may have further members that aren't given here. A pair of members is compared in the methods that have both. The methods disagree on it if two put it in opposite orders, each by more than any stated margin, and it's otherwise too close to tell if one is within that margin. Signs are counted likewise. A percentage is null where the mean size is within the margin. Agreement between methods doesn't show that they're right.", "quantities": [{"quantity": "Si 2p3/2 binding energy from the Fermi level, in eV", "methods_and_checks": ["Plane-wave PAW DFT in VASP 6.6.1, as the difference of total energies with and without a core hole, corrected on a surface for the hole's periodic images. Each functional takes the same structure, which r²SCAN+rVV10 in our DFT code relaxed, mostly from a learned potential's proposal. Each element's binding energies are tied to one measured line, so the functionals' agreement on their size shows little, and it's their changes between members that test them. The runs have a frozen core, and on our test molecules r²SCAN's 2p shifts of Al, Si, P and S were on average 6 to 7% larger than all-electron PySCF's, by up to 0.6 eV, and some metals' were off by as large a share or more. A small shift whose initial- and final-state parts nearly cancel can be off by a larger one. A member with unlike atoms of an element gives the sort that its note names. Unless the quantity names an element, that atom can be of another element from one member to the next, as the one that binds comes first. Outside metals each face has its own zero, its vacuum level, so a change of binding energy between faces includes that of their potentials, and spectra wouldn't show it as it stands. Members can differ in their site and coverage, and their own records have the known errors."], "members": [{"member": "bare Ru(0001)", "note": "2p3/2 of Si in C4H10NSi, bonded to H and N, and to 3 Ru of the surface; its sort is unchecked against measurements", "r²SCAN": 99.3, "RPBE": 99.36, "PBEsol": 99.42}, {"member": "Ru(0001), with a quarter layer of O in hcp hollows (2×2)", "note": "2p3/2 of Si in C4H11NSi, bonded to H and N, and to O and Ru of the surface; its sort is unchecked against measurements", "r²SCAN": 100.17, "RPBE": 100.18, "PBEsol": 100.18}], "agreement": {"margin": 0.1, "all methods": {"on_each_member's_sign": {"agree": 2, "disagree": 0}, "on_each_pair's_order": {"agree": 1, "disagree": 0}}, "RPBE against r²SCAN": {"on_each_member's_sign": {"agree": 2, "disagree": 0}, "on_each_pair's_order": {"agree": 1, "disagree": 0}, "mean_difference": 0.035, "mean_absolute_difference_as_percent_of_the_mean_size": 0.0, "mean_absolute_difference_in_changes_between_members_as_percent_of_their_mean_size": 5.7}, "PBEsol against r²SCAN": {"on_each_member's_sign": {"agree": 2, "disagree": 0}, "on_each_pair's_order": {"agree": 1, "disagree": 0}, "mean_difference": 0.065, "mean_absolute_difference_as_percent_of_the_mean_size": 0.1, "mean_absolute_difference_in_changes_between_members_as_percent_of_their_mean_size": 12.6}}}, {"quantity": "shift from free SiH3(NEt2)'s Si bonded to 3 H and N, in eV", "methods_and_checks": ["Plane-wave PAW DFT in VASP 6.6.1, as the difference of total energies with and without a core hole, corrected on a surface for the hole's periodic images. Each functional takes the same structure, which r²SCAN+rVV10 in our DFT code relaxed, mostly from a learned potential's proposal. Each element's binding energies are tied to one measured line, so the functionals' agreement on their size shows little, and it's their changes between members that test them. The runs have a frozen core, and on our test molecules r²SCAN's 2p shifts of Al, Si, P and S were on average 6 to 7% larger than all-electron PySCF's, by up to 0.6 eV, and some metals' were off by as large a share or more. A small shift whose initial- and final-state parts nearly cancel can be off by a larger one. A member with unlike atoms of an element gives the sort that its note names. Unless the quantity names an element, that atom can be of another element from one member to the next, as the one that binds comes first. Outside metals each face has its own zero, its vacuum level, so a change of binding energy between faces includes that of their potentials, and spectra wouldn't show it as it stands. Members can differ in their site and coverage, and their own records have the known errors."], "members": [{"member": "bare Ru(0001)", "note": "2p3/2 of Si in C4H10NSi, bonded to H and N, and to 3 Ru of the surface; counted from free SiH3(NEt2)'s Si bonded to 3 H and N; its sort is unchecked against measurements", "r²SCAN": -2.2, "RPBE": -2.26, "PBEsol": -1.92}, {"member": "Ru(0001), with a quarter layer of O in hcp hollows (2×2)", "note": "2p3/2 of Si in C4H11NSi, bonded to H and N, and to O and Ru of the surface; counted from free SiH3(NEt2)'s Si bonded to 3 H and N; its sort is unchecked against measurements", "r²SCAN": -1.17, "RPBE": -1.28, "PBEsol": -1.03}], "agreement": {"margin": 0.1, "all methods": {"on_each_member's_sign": {"agree": 2, "disagree": 0}, "on_each_pair's_order": {"agree": 1, "disagree": 0}}, "RPBE against r²SCAN": {"on_each_member's_sign": {"agree": 2, "disagree": 0}, "on_each_pair's_order": {"agree": 1, "disagree": 0}, "mean_difference": -0.085, "mean_absolute_difference_as_percent_of_the_mean_size": 5.0, "mean_absolute_difference_in_changes_between_members_as_percent_of_their_mean_size": 4.9}, "PBEsol against r²SCAN": {"on_each_member's_sign": {"agree": 2, "disagree": 0}, "on_each_pair's_order": {"agree": 1, "disagree": 0}, "mean_difference": 0.21, "mean_absolute_difference_as_percent_of_the_mean_size": 12.5, "mean_absolute_difference_in_changes_between_members_as_percent_of_their_mean_size": 13.6}}}, {"quantity": "N 1s binding energy from the Fermi level, in eV", "methods_and_checks": ["Plane-wave PAW DFT in VASP 6.6.1, as the difference of total energies with and without a core hole, corrected on a surface for the hole's periodic images. Each functional takes the same structure, which r²SCAN+rVV10 in our DFT code relaxed, mostly from a learned potential's proposal. Each element's binding energies are tied to one measured line, so the functionals' agreement on their size shows little, and it's their changes between members that test them. The runs have a frozen core, and on our test molecules r²SCAN's 2p shifts of Al, Si, P and S were on average 6 to 7% larger than all-electron PySCF's, by up to 0.6 eV, and some metals' were off by as large a share or more. A small shift whose initial- and final-state parts nearly cancel can be off by a larger one. A member with unlike atoms of an element gives the sort that its note names. Unless the quantity names an element, that atom can be of another element from one member to the next, as the one that binds comes first. Outside metals each face has its own zero, its vacuum level, so a change of binding energy between faces includes that of their potentials, and spectra wouldn't show it as it stands. Members can differ in their site and coverage, and their own records have the known errors."], "members": [{"member": "bare Ru(0001)", "note": "1s of N in C4H10NSi, bonded to 2 C and Si, and to Ru of the surface; its sort is unchecked against measurements", "r²SCAN": 398.5, "RPBE": 398.56, "PBEsol": 398.7}, {"member": "Ru(0001), with a quarter layer of O in hcp hollows (2×2)", "note": "1s of N in C4H11NSi, bonded to 2 C and Si, and to Ru of the surface; its sort is unchecked against measurements", "r²SCAN": 398.53, "RPBE": 398.59, "PBEsol": 398.72}], "agreement": {"margin": 0.1, "all methods": {"on_each_member's_sign": {"agree": 2, "disagree": 0}, "on_each_pair's_order": {"agree": 0, "disagree": 0, "too_close_to_tell": 1}}, "RPBE against r²SCAN": {"on_each_member's_sign": {"agree": 2, "disagree": 0}, "on_each_pair's_order": {"agree": 0, "disagree": 0, "too_close_to_tell": 1}, "mean_difference": 0.06, "mean_absolute_difference_as_percent_of_the_mean_size": 0.0, "mean_absolute_difference_in_changes_between_members_as_percent_of_their_mean_size": null}, "PBEsol against r²SCAN": {"on_each_member's_sign": {"agree": 2, "disagree": 0}, "on_each_pair's_order": {"agree": 0, "disagree": 0, "too_close_to_tell": 1}, "mean_difference": 0.195, "mean_absolute_difference_as_percent_of_the_mean_size": 0.0, "mean_absolute_difference_in_changes_between_members_as_percent_of_their_mean_size": null}}}, {"quantity": "shift from free SiH3(NEt2)'s N bonded to 2 C and Si, in eV", "methods_and_checks": ["Plane-wave PAW DFT in VASP 6.6.1, as the difference of total energies with and without a core hole, corrected on a surface for the hole's periodic images. Each functional takes the same structure, which r²SCAN+rVV10 in our DFT code relaxed, mostly from a learned potential's proposal. Each element's binding energies are tied to one measured line, so the functionals' agreement on their size shows little, and it's their changes between members that test them. The runs have a frozen core, and on our test molecules r²SCAN's 2p shifts of Al, Si, P and S were on average 6 to 7% larger than all-electron PySCF's, by up to 0.6 eV, and some metals' were off by as large a share or more. A small shift whose initial- and final-state parts nearly cancel can be off by a larger one. A member with unlike atoms of an element gives the sort that its note names. Unless the quantity names an element, that atom can be of another element from one member to the next, as the one that binds comes first. Outside metals each face has its own zero, its vacuum level, so a change of binding energy between faces includes that of their potentials, and spectra wouldn't show it as it stands. Members can differ in their site and coverage, and their own records have the known errors."], "members": [{"member": "bare Ru(0001)", "note": "1s of N in C4H10NSi, bonded to 2 C and Si, and to Ru of the surface; counted from free SiH3(NEt2)'s N bonded to 2 C and Si; its sort is unchecked against measurements", "r²SCAN": -0.41, "RPBE": -0.49, "PBEsol": -0.25}, {"member": "Ru(0001), with a quarter layer of O in hcp hollows (2×2)", "note": "1s of N in C4H11NSi, bonded to 2 C and Si, and to Ru of the surface; counted from free SiH3(NEt2)'s N bonded to 2 C and Si; its sort is unchecked against measurements", "r²SCAN": -0.22, "RPBE": -0.31, "PBEsol": -0.11}], "agreement": {"margin": 0.1, "all methods": {"on_each_member's_sign": {"agree": 2, "disagree": 0}, "on_each_pair's_order": {"agree": 1, "disagree": 0}}, "RPBE against r²SCAN": {"on_each_member's_sign": {"agree": 2, "disagree": 0}, "on_each_pair's_order": {"agree": 1, "disagree": 0}, "mean_difference": -0.085, "mean_absolute_difference_as_percent_of_the_mean_size": 27.0, "mean_absolute_difference_in_changes_between_members_as_percent_of_their_mean_size": 5.3}, "PBEsol against r²SCAN": {"on_each_member's_sign": {"agree": 2, "disagree": 0}, "on_each_pair's_order": {"agree": 1, "disagree": 0}, "mean_difference": 0.135, "mean_absolute_difference_as_percent_of_the_mean_size": 42.9, "mean_absolute_difference_in_changes_between_members_as_percent_of_their_mean_size": 26.3}}}, {"quantity": "C 1s binding energy from the Fermi level, in eV", "methods_and_checks": ["Plane-wave PAW DFT in VASP 6.6.1, as the difference of total energies with and without a core hole, corrected on a surface for the hole's periodic images. Each functional takes the same structure, which r²SCAN+rVV10 in our DFT code relaxed, mostly from a learned potential's proposal. Each element's binding energies are tied to one measured line, so the functionals' agreement on their size shows little, and it's their changes between members that test them. The runs have a frozen core, and on our test molecules r²SCAN's 2p shifts of Al, Si, P and S were on average 6 to 7% larger than all-electron PySCF's, by up to 0.6 eV, and some metals' were off by as large a share or more. A small shift whose initial- and final-state parts nearly cancel can be off by a larger one. A member with unlike atoms of an element gives the sort that its note names. Unless the quantity names an element, that atom can be of another element from one member to the next, as the one that binds comes first. Outside metals each face has its own zero, its vacuum level, so a change of binding energy between faces includes that of their potentials, and spectra wouldn't show it as it stands. Members can differ in their site and coverage, and their own records have the known errors."], "members": [{"member": "bare Ru(0001)", "note": "1s of C in C4H10NSi, bonded to 2 H and C, and to 2 Ru of the surface; its sort is unchecked against measurements", "r²SCAN": 283.98, "RPBE": 284.05, "PBEsol": 284.15}, {"member": "Ru(0001), with a quarter layer of O in hcp hollows (2×2)", "note": "1s of C in C4H11NSi, bonded to 2 H, N and C; its sort is unchecked against measurements", "r²SCAN": 285.33, "RPBE": 285.33, "PBEsol": 285.3}]}, {"quantity": "shift from free SiH3(NEt2)'s C bonded to 3 H and C, in eV", "methods_and_checks": ["Plane-wave PAW DFT in VASP 6.6.1, as the difference of total energies with and without a core hole, corrected on a surface for the hole's periodic images. Each functional takes the same structure, which r²SCAN+rVV10 in our DFT code relaxed, mostly from a learned potential's proposal. Each element's binding energies are tied to one measured line, so the functionals' agreement on their size shows little, and it's their changes between members that test them. The runs have a frozen core, and on our test molecules r²SCAN's 2p shifts of Al, Si, P and S were on average 6 to 7% larger than all-electron PySCF's, by up to 0.6 eV, and some metals' were off by as large a share or more. A small shift whose initial- and final-state parts nearly cancel can be off by a larger one. A member with unlike atoms of an element gives the sort that its note names. Unless the quantity names an element, that atom can be of another element from one member to the next, as the one that binds comes first. Outside metals each face has its own zero, its vacuum level, so a change of binding energy between faces includes that of their potentials, and spectra wouldn't show it as it stands. Members can differ in their site and coverage, and their own records have the known errors."], "members": [{"member": "bare Ru(0001)", "note": "1s of C in C4H10NSi, bonded to 2 H and C, and to 2 Ru of the surface; counted from free SiH3(NEt2)'s C bonded to 3 H and C; its sort is unchecked against measurements", "r²SCAN": -1.46, "RPBE": -1.53, "PBEsol": -1.19}, {"member": "Ru(0001), with a quarter layer of O in hcp hollows (2×2)", "note": "1s of C in C4H11NSi, bonded to 3 H and C; the mean of 1 at -0.32 and 1 at -0.78 in r²SCAN; counted from free SiH3(NEt2)'s C bonded to 3 H and C; its own record has a doubt; its sort is unchecked against measurements. With a hole in every cell the work function is under 2 eV, so the species probably draws too many electrons.", "r²SCAN": -0.55, "RPBE": -0.66, "PBEsol": -0.52}], "agreement": {"margin": 0.1, "all methods": {"on_each_member's_sign": {"agree": 2, "disagree": 0}, "on_each_pair's_order": {"agree": 1, "disagree": 0}}, "RPBE against r²SCAN": {"on_each_member's_sign": {"agree": 2, "disagree": 0}, "on_each_pair's_order": {"agree": 1, "disagree": 0}, "mean_difference": -0.09, "mean_absolute_difference_as_percent_of_the_mean_size": 9.0, "mean_absolute_difference_in_changes_between_members_as_percent_of_their_mean_size": 4.4}, "PBEsol against r²SCAN": {"on_each_member's_sign": {"agree": 2, "disagree": 0}, "on_each_pair's_order": {"agree": 1, "disagree": 0}, "mean_difference": 0.15, "mean_absolute_difference_as_percent_of_the_mean_size": 14.9, "mean_absolute_difference_in_changes_between_members_as_percent_of_their_mean_size": 26.4}}}, {"quantity": "shift from free SiH3(NEt2)'s C bonded to 2 H, N and C, in eV", "methods_and_checks": ["Plane-wave PAW DFT in VASP 6.6.1, as the difference of total energies with and without a core hole, corrected on a surface for the hole's periodic images. Each functional takes the same structure, which r²SCAN+rVV10 in our DFT code relaxed, mostly from a learned potential's proposal. Each element's binding energies are tied to one measured line, so the functionals' agreement on their size shows little, and it's their changes between members that test them. The runs have a frozen core, and on our test molecules r²SCAN's 2p shifts of Al, Si, P and S were on average 6 to 7% larger than all-electron PySCF's, by up to 0.6 eV, and some metals' were off by as large a share or more. A small shift whose initial- and final-state parts nearly cancel can be off by a larger one. A member with unlike atoms of an element gives the sort that its note names. Unless the quantity names an element, that atom can be of another element from one member to the next, as the one that binds comes first. Outside metals each face has its own zero, its vacuum level, so a change of binding energy between faces includes that of their potentials, and spectra wouldn't show it as it stands. Members can differ in their site and coverage, and their own records have the known errors."], "members": [{"member": "bare Ru(0001)", "note": "1s of C in C4H10NSi, bonded to 2 H, N and C; counted from free SiH3(NEt2)'s C bonded to 2 H, N and C; its sort is unchecked against measurements", "r²SCAN": -0.98, "RPBE": -1.11, "PBEsol": -0.93}, {"member": "Ru(0001), with a quarter layer of O in hcp hollows (2×2)", "note": "1s of C in C4H11NSi, bonded to 2 H, N and C; counted from free SiH3(NEt2)'s C bonded to 2 H, N and C; its sort is unchecked against measurements", "r²SCAN": -0.85, "RPBE": -0.97, "PBEsol": -0.81}], "agreement": {"margin": 0.1, "all methods": {"on_each_member's_sign": {"agree": 2, "disagree": 0}, "on_each_pair's_order": {"agree": 1, "disagree": 0}}, "RPBE against r²SCAN": {"on_each_member's_sign": {"agree": 2, "disagree": 0}, "on_each_pair's_order": {"agree": 1, "disagree": 0}, "mean_difference": -0.125, "mean_absolute_difference_as_percent_of_the_mean_size": 13.7, "mean_absolute_difference_in_changes_between_members_as_percent_of_their_mean_size": 7.7}, "PBEsol against r²SCAN": {"on_each_member's_sign": {"agree": 2, "disagree": 0}, "on_each_pair's_order": {"agree": 1, "disagree": 0}, "mean_difference": 0.045, "mean_absolute_difference_as_percent_of_the_mean_size": 4.9, "mean_absolute_difference_in_changes_between_members_as_percent_of_their_mean_size": 7.7}}}, {"quantity": "shift from the substrate's own line, of a surface atom that the species has changed, in eV", "methods_and_checks": ["Plane-wave PAW DFT in VASP 6.6.1, as the difference of total energies with and without a core hole, corrected on a surface for the hole's periodic images. Each functional takes the same structure, which r²SCAN+rVV10 in our DFT code relaxed, mostly from a learned potential's proposal. Each element's binding energies are tied to one measured line, so the functionals' agreement on their size shows little, and it's their changes between members that test them. The runs have a frozen core, and on our test molecules r²SCAN's 2p shifts of Al, Si, P and S were on average 6 to 7% larger than all-electron PySCF's, by up to 0.6 eV, and some metals' were off by as large a share or more. A small shift whose initial- and final-state parts nearly cancel can be off by a larger one. A member with unlike atoms of an element gives the sort that its note names. Unless the quantity names an element, that atom can be of another element from one member to the next, as the one that binds comes first. Outside metals each face has its own zero, its vacuum level, so a change of binding energy between faces includes that of their potentials, and spectra wouldn't show it as it stands. Members can differ in their site and coverage, and their own records have the known errors."], "members": [{"member": "bare Ru(0001)", "note": "3d5/2 of surface Ru bonded to H and 9 Ru, and to C of the species; its sort is unchecked against measurements", "r²SCAN": -0.19, "RPBE": -0.18, "PBEsol": -0.17}, {"member": "Ru(0001), with a quarter layer of O in hcp hollows (2×2)", "note": "3d5/2 of surface Ru bonded to 9 Ru, and to N of the species; its sort is unchecked against measurements", "r²SCAN": -0.05, "RPBE": -0.05, "PBEsol": -0.04}], "agreement": {"margin": 0.1, "all methods": {"on_each_member's_sign": {"agree": 1, "disagree": 0, "too_close_to_tell": 1}, "on_each_pair's_order": {"agree": 1, "disagree": 0}}, "RPBE against r²SCAN": {"on_each_member's_sign": {"agree": 1, "disagree": 0, "too_close_to_tell": 1}, "on_each_pair's_order": {"agree": 1, "disagree": 0}, "mean_difference": 0.005, "mean_absolute_difference_as_percent_of_the_mean_size": 4.2, "mean_absolute_difference_in_changes_between_members_as_percent_of_their_mean_size": 7.1}, "PBEsol against r²SCAN": {"on_each_member's_sign": {"agree": 1, "disagree": 0, "too_close_to_tell": 1}, "on_each_pair's_order": {"agree": 1, "disagree": 0}, "mean_difference": 0.015, "mean_absolute_difference_as_percent_of_the_mean_size": 12.5, "mean_absolute_difference_in_changes_between_members_as_percent_of_their_mean_size": 7.1}}}]}